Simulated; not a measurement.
{"formula": "In8GaSn6", "space_group": "R-3", "property": "Mössbauer parameters", "of": {"nucleus": "119Sn"}, "method": {"name": "r²SCAN", "program": "dft", "known_error": "In our tests its isomer shifts missed 27 measured ones by 0.12 mm/s on average, and its splittings were typically a quarter off, and too large for tin(II)."}, "notes": ["The parameters are for atoms at rest. Velocities are for the γ ray of 23.87 keV. The splitting has the sign of eQVzz, for the excited level's tabulated quadrupole moment Q of −132 mb (Stone, IAEA, INDC(NDS)-0833, 2021).", "The isomer shift is against CaSnO₃ or SnO₂, from the density at the nucleus by a straight line that is fitted to the measured shifts of 27 sites. How well it ranks similar crystals hasn't been tested.", "Spin–orbit coupling is left out, which can move the gradients at and beside In and Sn. In our tests it moved some heavy elements' by next to nothing, and Bi's in Bi₂Se₃ by over half.", "The remaining notes are on the crystal's structure and ground state.", "r²SCAN puts grey tin, the reference for Sn, about 0.1 eV per atom too far below white tin, the metal (against the real difference in Mehl et al., arXiv:2010.07168). So a metal's formation energy can be about 0.1 eV too high for each Sn atom, as our fit to measured intermetallics also finds, with a wide scatter. That changes its energy above the hull only where elemental Sn is a competing phase."], "caution": "The crystal's structure or ground state is in some doubt; see the notes after the results.", "structure": {"cell": {"a": 8.825, "c": 18.383}, "sites": [["In", "6c", 0, 0, 0.4187], ["In", "18f", 0.0706, 0.2459, 0.1475], ["Ga", "3a", 0, 0, 0], ["Sn", "18f", 0.0859, 0.7962, 0.6945]], "relaxed_in": "r²SCAN", "starting_structure": "a calculated one from the Alexandria database"}, "values": {"sites": {"Sn": {"isomer_shift_mm_per_s": 2.74, "quadrupole_splitting_mm_per_s": -0.22, "Vzz_1e21_V_per_m2": 2.55, "asymmetry": 0.6, "Vzz_axis": "at 26° to its shortest bond (to Ga)"}}}, "ground_state": {"method": "r²SCAN", "program": "dft", "energy_above_hull_meV_per_atom": 111, "magnetic_order": "none"}, "notes_on_the_results": {"notes": ["By Löwdin's projections, Sn's valence shell holds 1.56 s and 2.33 p electrons, of which the p orbital along the axis of Vzz holds 0.75 electrons, and the two across it 0.79 each on average. These counts move charge from anions to cations, so they compare only between sites with like neighbours, and to about 0.03 electron. In our tests an imbalance of under 0.2 electron followed the gradient poorly. In a few test crystals an s electron was worth about +3.6 mm/s of shift, and a p electron −0.4.", "The remaining notes are on the crystal's structure and ground state.", "Started from a learned potential's guess instead, DFT relaxes the crystal into another form, with space group R-3m and 27.37 Å³ per atom, which is 4 meV per atom lower."]}, "run_times": {"this_property": ["r²SCAN single point with electric field gradients, 2 runs (15 atoms): 16 s (8×8×8 k-mesh) and 20 s (324 k-points) on 16 vCPUs.", "r²SCAN single point (15 atoms, 324 k-points): 35 s on 16 vCPUs (AMD EPYC).", "Together these used 19 vCPU-minutes."]}}